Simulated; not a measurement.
{"formula": "TmScIn2Te4", "space_group": "P2/m", "property": "plasma frequency and Fermi velocity", "method": {"name": "r²SCAN+rVV10", "program": "Our DFT code and BoltzTraP2 26.3.1", "known_error": "In our tests on 28 metals, its plasma frequencies missed the measured ones by 13% in the median and were mostly too high, most of all in the magnets Fe and FeSn, at 1.7 and 2.6 times the measured."}, "notes": ["BoltzTraP2 interpolated the bands from 4752 irreducible k-points. The sums over the Fermi surface are at 300 K, without spin–orbit coupling. The plasma frequency is Drude's, unscreened. All electrons are taken to have one mean free path λ, which isn't calculated. Correlations that make electrons heavier are left out.", "The remaining notes are on the crystal's structure and ground state.", "Tm is calculated as trivalent, with its 4f electrons held in the core, so their moment and levels are left out. Its PAW file is pslibrary's, regenerated with an added f projector that was set by agreement with VASP.", "The ground state's values with spin–orbit coupling are our DFT code's without it, plus the changes that VASP finds in r²SCAN, since our DFT code can't add it with our PAW files that hold 4f electrons in the core."], "caution": "Some of these results are doubtful; see the notes after them.", "values": {"plasma_frequency_eV": 0.78, "rms_fermi_velocity_1e5_m_per_s": 2.89, "resistivity_times_mean_free_path_1e-16_ohm_m2": 321, "lowest_plasma_frequency_eV": 0.76, "highest_plasma_frequency_eV": 0.8, "resistivity_times_mean_free_path_along_best_axis_1e-16_ohm_m2": 271, "resistivity_times_mean_free_path_along_worst_axis_1e-16_ohm_m2": 478}, "structure": {"cell": {"a": 7.38, "b": 4.26, "c": 8.32, "beta": 107.16}, "sites": [["Tm", "1a", 0, 0, 0], ["Sc", "1e", 0.5, 0.5, 0], ["In", "1f", 0, 0.5, 0.5], ["In", "1g", 0.5, 0, 0.5], ["Te", "2m", 0.2694, 0, 0.7872], ["Te", "2n", 0.2459, 0.5, 0.2168]], "relaxed_in": "r²SCAN+rVV10", "starting_structure": "a calculated one from the Alexandria database"}, "ground_state": {"method": "r²SCAN+rVV10", "program": "our DFT code", "energy_above_hull_meV_per_atom": 26, "magnetic_order_without_4f_moments": "none"}, "notes_on_the_results": {"notes": ["The plasma frequency is 0.80 eV at 2° from the normal to the ab plane, 0.78 along b and 0.76 at 2° from a, with a root mean square of 0.78. On their own k-mesh, these sums have 0.087 states per eV and atom at the Fermi level.", "The resistivity times λ is 271 × 10⁻¹⁶ Ω m² along b, 280 along a and 478 normal to the ab plane, with a harmonic mean of 321.", "In this method it has few carriers, whose number rests on a slight overlap of the bands, so these figures are only rough.", "The remaining notes are on the crystal's structure and ground state.", "The ground state's bands, in r²SCAN+rVV10, touch or overlap only slightly, and that functional can close a real gap."]}, "run_times": {"this_property": ["Our DFT code, r²SCAN+rVV10 single point with band energies, 11 runs (8 atoms, 200 k-points): from 12 s (bands at 88 k-points) to 97 s (bands at 1,584 k-points) on 16 vCPUs (Intel Xeon), summing to 6.8 min.", "BoltzTraP2, band interpolation and Boltzmann transport, 4 runs (8 atoms, 3 bands): from 4 s (88 irreducible k-points) to 15 s (1,700 irreducible k-points) on 4 vCPUs (AMD EPYC), summing to 28 s.", "BoltzTraP2, band interpolation and Boltzmann transport (8 atoms, 3 bands, 4,752 irreducible k-points): 41 s on 32 vCPUs (AMD EPYC).", "Together these used 2.2 vCPU-hours."]}}